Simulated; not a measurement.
{"formula": "C7H7LaN2O8", "space_group": "P-1", "property": "refractive index and optical absorption", "method": {"name": "r²SCAN+rVV10 by independent particles, moved to HSE06's gap, without excitons, local fields, phonons or spin–orbit coupling", "program": "dft", "known_error": "In our tests on 54 crystals with direct gaps over 1.2 eV, it missed the refractive index measured below the gap by 3% on average, while Abbe numbers were about a quarter too high, and absorption near the edge was often only half the measured."}, "notes": ["Local fields would lower the index and the absorption most for light polarised perpendicular to its layers. In our tests on four layered semiconductors, that index less the one within the layers was 0.2 to 0.6 too high, so a large birefringence may be half the real one, and a small one many times too small or of the wrong sign. r²SCAN+rVV10 misplaces the f levels of La, so the transitions from or to them are unreliable.", "Coordinates of k are in the reciprocal axes of the conventional cell.", "The remaining notes are on the crystal's structure and ground state.", "The gap in r²SCAN+rVV10 is typically 20 to 30% too narrow, by our tests."], "structure": {"cell": {"a": 7.861, "b": 8.631, "c": 8.721, "alpha": 115.24, "beta": 99.72, "gamma": 97.32}, "sites": [["La", "2i", 0.1624, 0.4206, 0.1781], ["C", "2i", 0.0716, 0.9938, 0.07], ["C", "2i", 0.1127, 0.3463, 0.7526], ["C", "2i", 0.2298, 0.2216, 0.7465], ["C", "2i", 0.2436, 0.09, 0.5899], ["C", "2i", 0.4194, 0.1288, 0.8985], ["C", "2i", 0.4324, -0.0043, 0.7414], ["C", "2i", 0.4412, 0.5263, 0.5659], ["O", "2i", 0.0119, 0.3264, 0.6159], ["O", "2i", 0.0547, 0.8492, 0.0749], ["O", "2i", 0.078, 0.7057, 0.7104], ["O", "2i", 0.1172, 0.4672, 0.9031], ["O", "2i", 0.1921, 0.1275, 0.1672], ["O", "2i", 0.2851, 0.529, 0.5049], ["O", "2i", 0.2968, 0.7315, 0.2505], ["O", "2i", 0.4913, 0.4375, 0.2794], ["N", "2i", 0.3155, 0.2388, 0.9009], ["N", "2i", 0.3431, 0.9755, 0.588], ["H", "2i", 0.0229, 0.7182, 0.6084], ["H", "2i", 0.1614, 0.6338, 0.6626], ["H", "2i", 0.1728, 0.076, 0.4648], ["H", "2i", 0.2243, 0.7801, 0.187], ["H", "2i", 0.3213, 0.817, 0.3769], ["H", "2i", 0.4938, 0.1483, 0.0242], ["H", "2i", 0.4816, 0.0936, 0.2596]], "relaxed_in": "r²SCAN+rVV10", "starting_structure": "a measured one from the Crystallography Open Database"}, "values": {"refractive_index_at_long_wavelengths": 1.7, "electronic_permittivity": 2.9, "refractive_index_at_589_nm": 1.73, "refractive_index_at_589_nm_by_polarisation": {"at 44° from a": 1.56, "at 56° from b": 1.77, "at 48° from c": 1.85}, "birefringence_at_long_wavelengths": 0.27, "birefringence_at_589_nm": 0.295, "abbe_number": 33, "onset_of_direct_absorption_at_1_per_μm_eV": 4.51, "onset_above_band_gap_eV": 0.1, "onset_of_direct_absorption_at_10_per_μm_eV": 5.11, "direct_absorption_at_589_nm_per_μm": 0, "efficiency_of_an_ideal_solar_cell_0.5_μm_thick_by_direct_absorption_percent": 0.0}, "ground_state": {"method": "r²SCAN+rVV10", "program": "dft", "energy_above_hull_meV_per_atom": 149, "magnetic_order": "none"}, "notes_on_the_results": {"notes": ["Every transition is moved up by 1.28 eV, which makes the least direct gap 4.46 eV, as in HSE06. The band gap in HSE06 is 4.42 eV, and without phonons nothing is absorbed between the two.", "The transition across r²SCAN+rVV10's least direct gap, at the zone-boundary point k = (0, 0.5, −0.5), is forbidden or nearly so: its Kane energy 2|p|²/m is under 0.01 eV. The first transition at that point whose mean Kane energy is 1 eV or more lies 0.79 eV higher.", "Some polarisation reaches 1 per μm at 4.50 eV, and at 4.64 eV all of them do, a spread of 0.14 eV. The first polarisation lies at 16° from a and the last at 33° from c, 78° apart.", "Up to 11 eV, the mean ε₂, smoothed, has 5 peaks, of which the lowest in energy and the most prominent are 2.2 at 5.3 eV, 2.4 at 7.0 eV, 1.6 at 8.0 eV and 2.4 at 9.5 eV.", "The onsets share the error of HSE06's gap. In our tests on crystals other than halides to which it gave 4 to 6 eV, HSE06 missed 14 measured band gaps by 0.4 eV on average, nearly always too narrow, and 28 edges of absorption by as much, either way."]}, "run_times": {"this_property": ["HSE06 single point with band energies (50 atoms, 18 k-points, bands at 6 k-points): 36 s on 32 vCPUs (AMD EPYC).", "r²SCAN+rVV10 single point with independent-particle optics, 2 runs (50 atoms, 36 k-points): 31 s (1 k-point for the optics, 95 empty bands) and 8.5 min (147 empty bands) on 16 vCPUs (AMD EPYC).", "Together these used 2.7 vCPU-hours."]}}